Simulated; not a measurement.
{"step": "SiH3CH3* → SiH2CH3* + H*", "covered_by": "(Cp)*, 3 in the cell, or 1.9 a nm²", "abbreviations": {"Cp": "cyclopentadienyl, C5H5"}, "face": "NiSi(111)", "about": "Part of a network of reactions for the thermal atomic layer deposition of NiSi on itself. The slab was cut from the crystal at rev-vdW-DF2's lattice (a = 5.156, b = 3.364, c = 5.600 Å), and is 8.2 Å thick, with its lowest 57% of atoms held and Ni and Si outermost. In rev-vdW-DF2 it had the lowest surface energy, by only 1 to 3%, of 39 endings of 9 low-index faces that aren't polar, each in its smallest cell, at chemical potentials midway between those of the film's equilibria with its two neighbouring solids. In rev-vdW-DF2's tests of this slab with Cl, CO and an adatom, a finer k-mesh than the energies' moved an energy of adsorption by up to 0.01 eV (0.8%), a wider cell (where the site was the same) by 0.009 eV (0.7%), and more held layers by 0.03 eV (2.3%), where the percentages are of those energies' mean size.", "method": "Plane-wave PAW DFT in our DFT code. rev-vdW-DF2 made the structures and vibrations, from starts that learned potentials proposed, and r²SCAN+rVV10, optB88-vdW and RPBE are single points on those structures. optB88-vdW is close kin to rev-vdW-DF2, so their agreement shows little. RPBE has no dispersion, so it binds large fragments too weakly, to the slab and to each other. A star marks what is adsorbed. Energies are electronic, with no zero-point energy unless they say so. PET-MAD ran with D3 dispersion. The slab is Ni56Si64, with its lowest 68 atoms held, in a cell of 1.54 nm² by 25 Å, with a dipole correction. Its k-mesh is 2×2 shifted for structures and 3×3 shifted for energies, which are extrapolated from a Gaussian smearing of 0.2 eV. Each energy had a search for lower electronic states. rev-vdW-DF2's also tested for a magnet, and the other methods have spin only where it found one. In a bond or a structure the slab's atoms are marked (s) and the layer's (l), and z is from the slab's highest atom under the layer alone. Atoms count as bonded within 1.22 times the sum of their covalent radii plus 0.1 Å, and hollows of different stacking aren't told apart. Wavenumbers are with the slab held still, so by the reduced mass the stretch of a bond to one of its atoms is too low, by up to about half where that atom is much the lighter. The layer is held still too, so the stretch of a heavy atom's bond to one of its light atoms can be several times too low. The layer's copies are spectators, and whatever the equation names is added to them. Every structure has that same count, which stay whole on the slab but are arranged anew, and its energy is taken against the layer alone, as its own search arranged it, which needn't be the lowest way. What is added can squeeze the spectators into the rest of a small cell, which can cost more than on a wide face at this coverage. Only a metal atom that is added, bare or in a complex, may bond to spectators, and not if one of its ligands is their like. Any other bond to one counts as another species, and so as another step. Whether such a layer would form, or last at a process's temperature, isn't tested here. Each reactant and product is at its lowest found, in a cell of its own with the whole layer. But SiH3CH3* was sought by landing the free molecule, so a lower form may lie behind a barrier. A path may pass through such a form, and the values still count from the given one.", "the_layer_alone_in_rev-vdW-DF2": {"copies_by_their_bonds": {"C to 1 Si (×3)": 3}}, "search": "The learned potential PET-MAD began 18 scans and 40 guesses with the bonds half made, tried tops in 112 further arrangements of the spectators, and refined the lowest. DFT tried 3 of its lowest paths, and a lower one may exist. Moves between sites, of the spectators too, are taken to be faster than the step.", "known_errors": ["Against 15 barriers of small molecules on Ru, Rh, Ir and NiAl, derived from measurements (three are those of functionals that match molecular beams, one of them RPBE), the mean absolute error was 0.41 eV (46% of the mean size) in rev-vdW-DF2, 0.50 (55%) in r²SCAN+rVV10, 0.35 (39%) in optB88-vdW and 0.16 (18%) in RPBE. On average rev-vdW-DF2 put the 7 from the gas 0.56 eV (77%) too low, the 5 splittings on the surface 0.29 eV (31%) too low and the 3 recombinations 0.28 eV (22%) too high. In rev-vdW-DF2, 29 differences between them of over 0.2 eV (0.87 on average) were 58% off, and 86% had the right sign. So rev-vdW-DF2 missed our pass mark (0.2 eV and 25%, with differences under 50% off and 85% right in sign). RPBE met it. Trends between faces are barely tested. No measured case had a halogen, a precursor or a large ligand, or was on Mo or a silicide.", "That check is of clean faces. Among spectators only two values were checked, water's binding among O on Ru and CO's barrier to burning among O on Rh (with 0.44 of a layer, against the measured 0.5), and the mean absolute error was 0.18 eV (20% of the mean size) in rev-vdW-DF2, 0.33 (37%) in r²SCAN+rVV10, 0.18 (21%) in optB88-vdW and 0.27 (30%) in RPBE. These are too few for a pass.", "A lower arrangement may exist. A fragment that is no step's reactant has seldom had such a start.", "Of 161 random states and tops on covered faces, a search twice as long from another seed found one lower by over 0.1 eV for 29 (18%), by 1.12 eV at most, and only a higher one for 25. It found one for 1 of the 2 that had none.", "In 14 random cases with no spin in the narrower cells, VASP's r²SCAN+rVV10 gave the saddles' heights over their two ends within 0.008 eV of this program's on average (1.0% of their mean size), and 0.04 eV at worst."], "outcome": "The top is a saddle that was converged on DFT's forces, with a negative curvature along its mode. DFT relaxations from its two sides gave the structures before and after it. Those could stop at 0.05 eV/Å, so either may be a shelf and no true minimum.", "top_above_the_reactants_eV": {"covered": {"rev-vdW-DF2": 0.23, "r²SCAN+rVV10": 0.1, "optB88-vdW": 0.37, "RPBE": 0.34, "range": "0.27 eV, 104% of their mean size (0.27 eV without RPBE)"}, "clean": {"rev-vdW-DF2": 0.18, "r²SCAN+rVV10": 0.12, "optB88-vdW": 0.28, "RPBE": 0.33}}, "top_above_the_free_molecule_eV": {"covered": {"rev-vdW-DF2": -0.14, "r²SCAN+rVV10": -0.24, "optB88-vdW": -0.15, "RPBE": 0.43, "range": "0.67 eV, 279% of their mean size (0.10 eV without RPBE)", "signs": "differ, but only by RPBE's"}, "clean": {"rev-vdW-DF2": -0.2, "r²SCAN+rVV10": -0.3, "optB88-vdW": -0.13, "RPBE": 0.48}}, "top_above_the_products_eV": {"covered": {"rev-vdW-DF2": 1.42, "r²SCAN+rVV10": 1.5, "optB88-vdW": 1.59, "RPBE": 1.48, "range": "0.17 eV, 11% of their mean size (0.17 eV without RPBE)"}, "clean": {"rev-vdW-DF2": 1.38, "r²SCAN+rVV10": 1.51, "optB88-vdW": 1.48, "RPBE": 1.48}}, "reaction_energy_eV": {"covered": {"rev-vdW-DF2": -1.19, "r²SCAN+rVV10": -1.4, "optB88-vdW": -1.22, "RPBE": -1.14, "range": "0.26 eV, 21% of their mean size (0.21 eV without RPBE)", "signs": "agree"}, "clean": {"rev-vdW-DF2": -1.2, "r²SCAN+rVV10": -1.39, "optB88-vdW": -1.19, "RPBE": -1.16}}, "rise_of_the_top_from_the_clean_face_eV": {"rev-vdW-DF2": 0.06, "r²SCAN+rVV10": 0.06, "optB88-vdW": -0.02, "RPBE": -0.04, "range": "0.10 eV, of values near zero (0.08 eV without RPBE)", "signs": "differ, but only by RPBE's"}, "rates": {"about": "By transition-state theory, at kT/h over the highest in free energy of the top and the two sides, with no tunnelling, diffusion or count of equivalent paths. Where two fragments meet, a constant is per site, and is to be multiplied by both coverages. The adsorbate's atoms vibrate harmonically on a rigid slab, with imaginary modes and those under 50 cm⁻¹ raised to that, which understates the entropy of what is loosely bound. They leave out the layer's own vibrations and the entropy of its arrangements.", "°C": [200, 300, 400], "forward": {"rev-vdW-DF2_zero_point_change_to_the_top_eV": -0.09, "rev-vdW-DF2_prefactor_over_the_top_at_300_°C_per_s": "4.9e+10", "log10_rate_constant_per_s": {"rev-vdW-DF2": [9.2, 9.4, 9.6], "r²SCAN+rVV10": [10.6, 10.6, 10.6], "optB88-vdW": [7.7, 8.2, 8.6], "RPBE": [8.1, 8.5, 8.8], "range": [2.9, 2.4, 2.0], "range_without_RPBE": [2.9, 2.4, 2.0]}}, "backward": {"rev-vdW-DF2_zero_point_change_to_the_top_eV": -0.08, "rev-vdW-DF2_prefactor_over_the_top_at_300_°C_per_s": "1.1e+12", "log10_rate_constant_per_s": {"rev-vdW-DF2": [-2.3, 0.2, 2.0], "r²SCAN+rVV10": [-3.1, -0.5, 1.4], "optB88-vdW": [-4.0, -1.2, 0.8], "RPBE": [-2.9, -0.3, 1.6], "range": [1.7, 1.4, 1.2], "range_without_RPBE": [1.7, 1.4, 1.2]}}, "from_the_gas": {"about": "Of an ideal gas that is trapped at every collision, and then either leaves or takes this step, on 15 sites a nm². It assumes a free way to where the path begins, which may be a ready hole in the layer, so the real chance may be orders of magnitude lower.", "collisions_per_site_and_s_at_10_Pa": [12000.0, 11000.0, 10000.0], "log10_chance_per_collision_if_the_way_in_is_free": {"rev-vdW-DF2": [-2.1, -2.3, -2.5], "r²SCAN+rVV10": [-1.0, -1.4, -1.7], "optB88-vdW": [-1.9, -2.2, -2.4], "RPBE": [-8.1, -7.3, -6.7], "range": [7.1, 5.9, 5.0], "range_without_RPBE": [1.1, 0.9, 0.8]}}}, "in_rev-vdW-DF2": {"apart": {"SiH3CH3*": "it lies clear of the slab", "SiH2CH3*": "Si to 1 Si", "H*": "H to 1 Si"}, "along_the_path": {"before": {"eV_against_the_top_on_the_structures_mesh": -0.12, "parting_Si5–H8_Å": 1.51, "bonded": "Si to 1 Ni and 1 Si; H to 1 Ni"}, "top": {"eV_against_the_top_on_the_structures_mesh": 0.0, "parting_Si5–H8_Å": 1.67, "bonded": "Si to 1 Ni and 1 Si; H to 1 Ni"}, "after": {"eV_against_the_top_on_the_structures_mesh": -0.67, "parting_Si5–H8_Å": 3.06, "bonded": "Si to 1 Ni and 1 Si; H to 1 Ni; H to 1 Si"}}, "at_the_top": {"bonds_to_the_slab_Å": {"Si5–Ni(s)": [2.44], "Si5–Si(s)": [2.5], "H6–Ni(s)": [1.58]}, "own_bonds_Å": {"C1–H2": 1.1, "C1–H3": 1.1, "C1–H4": 1.1, "C1–Si5": 1.9, "Si5–H6": 1.74, "Si5–H7": 1.51, "Si5–H8": 1.67}, "bader_charge_e": -0.15, "bader_charges_e": {"C1": -0.69, "H2": 0.01, "H3": 0.01, "H4": 0.01, "Si5": 2.1, "H6": -0.43, "H7": -0.64, "H8": -0.52}, "work_function_eV": {"the_layer_alone": 3.72, "with_it": 3.85}, "wavenumbers_cm-1": "162i 88 116 143 168 226 356 465 592 653 666 741 848 903 1020 1159 1222 1401 1406 1547 2042 2934 3010 3014", "to_the_nearest_spectators_Å": ["H6–H(l) 2.33", "H4–H(l) 2.61", "H4–H(l) 3.17"], "structure_Å": "C1 0.00 0.00 3.28; H2 -0.29 -0.62 4.15; H3 0.16 1.03 3.63; H4 0.96 -0.37 2.88; Si5 -1.34 -0.04 1.95; H6 -1.15 -1.71 1.50; H7 -2.66 -0.23 2.66; H8 -1.83 1.44 1.35; Ni(s) -1.33 -1.45 -0.05; Si(s) 0.03 0.42 -0.10; H(l) -1.35 -3.90 2.28; H(l) 2.93 1.34 2.83; H(l) 2.85 -2.79 2.10"}}, "notes": ["Some of the clean face's values are from a cell of another width."], "doubts": ["The barrier to getting through the layer from the gas has no estimate here, and may be what limits this step.", "Some of these results are doubtful; see the notes after them."], "notes_on_the_results": {"doubts": ["In rev-vdW-DF2 1 of 5 starts of SiH3CH3* didn't stay as they were. The lowest of those became SiH2CH3* + H*, 0.06 eV below the given state, which may be short-lived."]}, "run_times": ["a search for a fragment's layers with the learned potential PET-MAD (200 atoms): 3,803 s on 16 vCPUs (AMD EPYC).", "anneals by molecular dynamics, and relaxations with a learned potential, and not DFT (150 atoms): 98 s on one shared H100.", "relaxations with a learned potential, and not DFT (150 atoms): 2 s on one shared H100.", "rev-vdW-DF2 relaxation of a slab in our DFT code, 4 runs (150 atoms): 101 to 175 s each on 16 vCPUs (AMD EPYC).", "rev-vdW-DF2 single point on a slab in our DFT code, with a search for lower electronic states, 4 runs (150 to 158 atoms): 44 to 1,449 s each on 16 vCPUs (AMD EPYC, Intel Xeon).", "a search for a fragment's poses with the learned potential PET-MAD (128 atoms): 429 s on 16 vCPUs (Intel Xeon).", "a search for a step's saddles with the learned potential PET-MAD, 2 runs (128 to 158 atoms): 2,665 to 4,799 s each on 16 vCPUs (AMD EPYC).", "a search for a fragment's poses among spectators with the learned potential PET-MAD (158 atoms): 1,236 s on 16 vCPUs (Intel Xeon).", "rev-vdW-DF2 search for a saddle and its ends in our DFT code, with the learned potential PET-MAD choosing the steps, 3 runs (158 atoms): 641 to 9,820 s each on 16 vCPUs (AMD EPYC, Intel Xeon).", "r²SCAN+rVV10 single point on a slab in our DFT code, with a search for lower electronic states, 2 runs (150 to 158 atoms): 277 to 278 s each on 16 vCPUs (AMD EPYC).", "optB88-vdW single point on a slab in our DFT code, with a search for lower electronic states, 2 runs (150 to 158 atoms): 92 to 192 s each on 16 vCPUs (AMD EPYC, Intel Xeon).", "RPBE single point on a slab in our DFT code, with a search for lower electronic states, 2 runs (150 to 158 atoms): 203 to 289 s each on 16 vCPUs (Intel Xeon).", "rev-vdW-DF2 force constants of an adsorbate by finite differences in our DFT code, 2 runs (158 atoms): 950 to 1,244 s each on 16 vCPUs (Intel Xeon)."]}